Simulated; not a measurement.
{"formula": "AlTaO4", "space_group": "C2/m", "property": "point defect", "of": {"defect": "interstitial O"}, "method": {"name": "HSE06 supercell at one k-point, with the atoms held where r²SCAN left them after a search in PBEsol, and corrected for its size", "program": "VASP 6.6.1, with our DFT code for the band gap and the permittivities, and pydefect 0.10.1 for the correction", "known_error": "This sort of defect wasn't checked systematically, but donors' levels deeper than 0.1 eV were 0.3 eV from measured ones on average, and anion vacancies' 0.5 eV."}, "notes": ["Charges from +2 to −2 were calculated, in a supercell of 96 atoms whose images lie 9.9 Å apart. There, at one mean-value k-point, away from Γ, VASP relaxed 13 defect structures with PBEsol, and then, with r²SCAN, the best at each charge that the defect held. A relaxation stops, often at its first step in the second functional, once it is predicted to gain under 4 meV more in the first or 8 meV in the second, and that gain is counted. One that runs out of steps may have up to 50 meV left. The size correction (after Kumagai and Oba) uses a static permittivity of 9.0 to 13.3 by axis.", "Each charge's spin was chosen in PBEsol, at a k-point that splits degenerate levels, so a higher one may be the true one. Only its likeliest places were calculated, so a lower one may have been missed. Only the nearest neighbours are listed, so longer bonds may be left out.", "The remaining notes are on the crystal's structure and ground state.", "A real form can lie above another if it is made at high pressure or temperature. DFT can also misrank two forms, as r²SCAN puts rutile above anatase, and hcp Co above bcc.", "In a wide-gap oxide of Ti, V, Nb, Ta, Mo or W, the gap in r²SCAN is typically 0 to 15% below the measured edge of absorption, by our tests."], "caution": "Some of these results are doubtful; see the notes after them.", "structure": {"cell": {"a": 12.131, "b": 3.779, "c": 6.457, "beta": 107.69}, "sites": [["Al", "4i", 0.2009, 0, 0.3208], ["Ta", "4i", 0.1057, 0, 0.7334], ["O", "4i", 0.0576, 0, 0.3646], ["O", "4i", 0.1413, 0, 0.026], ["O", "4i", 0.2623, 0, 0.642], ["O", "4i", 0.3585, 0, 0.2974]], "relaxed_in": "r²SCAN", "starting_structure": "a measured one from the Crystallography Open Database"}, "values": {"host_band_gap_eV": 5.74, "stable_charges": [2, 1, 0, -2], "transition_levels": [{"charges": "+2/+1", "above_valence_band_eV": 0.18, "below_conduction_band_eV": 5.56}, {"charges": "+1/0", "above_valence_band_eV": 1.85, "below_conduction_band_eV": 3.89}, {"charges": "0/-2", "above_valence_band_eV": 3.06, "below_conduction_band_eV": 2.68}]}, "ground_state": {"method": "r²SCAN", "program": "our DFT code", "energy_above_hull_meV_per_atom": 7, "magnetic_order": "none"}, "notes_on_the_results": {"notes": ["VASP then ran HSE06 on five of the defect's structures and on the perfect cell, with the atoms held. Those are the states that were stable in r²SCAN or might become so, and the hybrid hasn't tested any other charge. The valence-band top is the perfect cell's highest level, moved by r²SCAN's step from its k-point to the true top, and the gap of 5.7 eV is HSE06's by our DFT code. These values leave out spin–orbit coupling, which hardly changes the ground state's gap.", "As the Fermi level rises through the gap, the defect's charge goes from +2 to +1, then 0, then −2. (+2/+1) lies 0.18 eV above the valence-band top and 5.56 eV below the conduction-band bottom. (+1/0) lies 1.85 eV above the valence-band top and 3.89 eV below the conduction-band bottom. (0/−2) lies 3.06 eV above the valence-band top and 2.68 eV below the conduction-band bottom. It takes more than one electron at once (negative U), and there the charge −1 lies 0.12 eV higher.", "Counting from the valence-band top, the study from r²SCAN's energies, in the same gap, has (+2/+1) at 0.17 eV; (+1/0) at 1.80 eV; (0/−2) at 2.95 eV.", "At a charge of −2, it has 2 Ta at 1.99 Å and 1 O at 2.24 Å. At a charge of 0, it has 1 O at 1.51 Å. At a charge of +1, with one unpaired electron and 90% of the atoms' spin on two O, it has 1 O at 1.36 Å. At a charge of +2, it has 2 O at 1.49 Å.", "At a charge of +1, HSE06 leaves a force of 1.3 eV/Å, net of any in the perfect cell, on an atom, so that state might gain up to some tenths of an eV by relaxing.", "That near the valence-band top, and at so high a charge, (+2/+1) may not lie in the gap at all, given the error of the correction for the cell's size.", "In the study in r²SCAN, the last hole at a charge of +2 is bound hardly more deeply, if at all, than one that traps itself in the perfect crystal, which gains 0.71 eV with its self-interaction avoided. So it may belong or pass to the host, and that charge may not be stable. In such a compound of Ta, HSE06's gap may be too wide as well as too narrow, and the levels' depths err with it.", "The remaining notes are on the crystal's structure and ground state.", "The crystal lies 7 meV per atom above another structure of this formula, a measured one (COD 9004254) in space group Pbcn."]}, "run_times": {"this_property": ["Our DFT code, r²SCAN single point (12 atoms, 72 k-points): 5 s on 4 vCPUs (Intel Xeon Platinum 8375C).", "Our DFT code, HSE06 single point with band energies (12 atoms, 36 k-points, bands at 7 k-points): 35 s on 16 vCPUs (AMD EPYC).", "Our DFT code, r²SCAN single point with band energies (12 atoms, 128 k-points, bands at 4 k-points): 8 s on 4 vCPUs (AMD EPYC).", "Our DFT code, r²SCAN DFPT Γ-point phonons, permittivity and Born charges with their ground state (12 atoms, 72 k-points, further k-points of its own for the field's response): 15 s on 16 vCPUs (AMD EPYC).", "pydefect, finite-size charge corrections, 17 runs: 2 to 4 s each on 4 vCPUs (AMD EPYC), summing to 48 s.", "Its runs, timed or not, include those on the perfect crystal, and the semilocal search for the defect's structures."]}}